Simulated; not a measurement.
{"material": "AlN with B on 2.08% of the cation sites, stress-free", "series": ["Wurtzites with 1 B on cation sites, in a cell of 48 formula units, stress-free: the host changes", "AlN with n B on cation sites, in a cell of 48 formula units, stress-free: the number n changes"], "method": "Plane-wave PAW DFT in our DFT code, with static nuclei, in a neutral periodic cell of 48 formula units, Al47BN48. Structures were searched with the learned potential PET-MAD, which also proposed the steps, and relaxed on r²SCAN+rVV10's forces at the k-point (¼, ¼, ¼). Values in r²SCAN, PBEsol and LDA are each relaxed again in that functional, on its own lattice, and HSE06's are single points on the r²SCAN+rVV10 structures. Energies, gaps and charges are taken on four k-points that include Γ, after a search for lower electronic states, which also tries spin in the main method, and in the others if the gap is narrow. A gap is between the last filled and the first empty level there, a defect's included. The smooth cutoff is centred at 570 eV, or 510 eV in HSE06. The cell's size and c/a are free, and it keeps its hexagonal shape. The cations are in one fixed quasi-random arrangement. Coordinations are Hoppe's effective ones, with their weighted bond lengths. The dopants' and vacancies' sites aren't searched again in the reversed state, so it can differ in energy. Uniform reversal is a climbing elastic band on which the columns of atoms along c are held in step. The atoms are otherwise free. A barrier is its top over the starting state. That top wasn't tested for a second unstable direction, so a lower way may lie beside it. The polarisation is half the charge that a reversal moves along c, by Berry phases. Those phases, and the images' and the reversed state's energies, are at (¼, ¼, ¼). The steepest slope is the field along c at which the band's own path would run downhill throughout. Nothing is relaxed in a field, so it only estimates the intrinsic coercive field. Real films switch by nuclei and moving walls, at lower fields. The free path holds no atoms, and its barrier depends on the cell's size. It was searched with PET-MAD, on which its way between the saddles rests. The other methods have only the saddle that is highest in the main one.", "known_errors": ["The checks against measurements give mean differences, for r²SCAN+rVV10 unless another method is named. Our marks were set beforehand. A value's is in brackets, and changes between compositions or stresses have to be within 50% of their size, with 80% going the right way.", "The polarisation, against the remanent one of AlScN, AlBN, AlYN, AlGdN, GaScN and ZnMgO films: 7% off on 15 values (mark 10%); the changes are 37% off; 6 of 6 go the right way. This met our marks.", "The steepest slope of a uniform reversal's energy against its polarisation, in stress-free cells, against alloy films' coercive fields: 4.0 times as large on 9 values (mark 50%). This missed our marks. In clamped AlScN it's 6 times. Films switch by nuclei and moving walls.", "That slope's relative changes, against those of coercive fields: the changes are 39% off; 12 of 14 go the right way. This met our marks.", "Barriers have no measured values. Other dopants weren't checked, nor the effects of vacancies.", "VASP's r²SCAN+rVV10 differs by 1% on 6 barriers (of 228 meV per formula unit on average).", "In undoped crystals, on 24 barriers (of 409 meV per formula unit on average), the differences from the RPA are 3% for r²SCAN+rVV10, 4% for r²SCAN, 8% for PBEsol, 4% for LDA and 2% for HSE06.", "The free path is searched twice, the second time harder, and the lower sound one is kept. ", "Our DFT code warns that the Berry phases' mesh is coarse, but 2×2×4 k-points changed 7 polarisations by 0.2% at most.", "Another quasi-random arrangement of the dopants changed 12 uniform barriers by 4% on average, and 19 meV per formula unit at most."], "starting_state": {"r²SCAN+rVV10": {"a_A": 3.093, "c_A": 4.956, "c_over_a": 1.602, "mean_u": 0.3816, "least_and_most_buckling_of_a_column_A": [0.56, 0.72], "volume_per_cation_site_A3": 20.53, "by_element": {"Al": {"coordination": 4.0, "bond_A": 1.887, "bader_charge_e": 2.5}, "B": {"coordination": 4.0, "bond_A": 1.67, "bader_charge_e": 2.19}, "N": {"coordination": 4.0, "bond_A": 1.879, "bader_charge_e": -2.49}}}, "gap_eV": {"r²SCAN+rVV10": 4.9, "HSE06": 5.64}}, "uniform_reversal": {"by the layered hexagonal structure": {"motion": "Each buckled layer flattens, and buckles the other way.", "barrier_meV_per_formula_unit": {"r²SCAN+rVV10": 238.8, "r²SCAN": 247.5, "PBEsol": 207.3, "LDA": 206.8, "HSE06": 237.2}, "polarisation_uC_per_cm2": {"r²SCAN+rVV10": 136.0, "r²SCAN": 135.8, "PBEsol": 134.8, "LDA": 137.0}, "steepest_slope_as_a_field_there_and_back_MV_per_cm": {"r²SCAN+rVV10": [32.6, 32.8], "r²SCAN": [33.3, 33.4], "PBEsol": [28.9, 28.7], "LDA": [29.3, 29.3]}, "reversed_state's_energy_meV_per_formula_unit": {"r²SCAN+rVV10": 0.0, "r²SCAN": 0.0, "PBEsol": 0.0, "LDA": 0.0}, "r²SCAN+rVV10": {"anions'_mean_travel_against_the_cations_A": 1.174, "effective_charge_of_an_anion_over_that_travel_e": -2.97, "images": {"charge_switched_uC_per_cm2": [0.0, 8.5, 21.9, 42.1, 71.3, 108.2, 136.4, 163.6, 200.5, 229.1, 249.4, 263.3, 272.0], "energy_meV_per_formula_unit": [0.0, 19.0, 73.7, 150.2, 217.2, 239.0, 237.0, 239.0, 217.6, 153.0, 76.9, 20.0, 0.0], "largest_force_left_eV_per_A": 0.08}}, "top": {"r²SCAN+rVV10": {"a_A": 3.255, "c_A": 4.223, "c_over_a": 1.297, "mean_u": 0.4774, "least_and_most_buckling_of_a_column_A": [0.09, 0.12], "volume_per_cation_site_A3": 19.37, "by_element": {"Al": {"coordination": 4.4, "bond_A": 1.929, "bader_charge_e": 2.53}, "B": {"coordination": 3.1, "bond_A": 1.605, "bader_charge_e": 2.2}, "N": {"coordination": 4.3, "bond_A": 1.915, "bader_charge_e": -2.52}}}, "gap_eV": {"r²SCAN+rVV10": 3.78, "HSE06": 4.51}}}}, "lowest_free_path_found": {"search": "PET-MAD relaxed 10 paths, towards 1 reversed state. The one that was kept, by its r²SCAN+rVV10 top, began as the route by the layered hexagonal structure, taken by single columns. It has 23 high summits in PET-MAD, of which r²SCAN+rVV10 refined 1.", "barrier_meV_per_formula_unit": {"r²SCAN+rVV10": 89.3, "r²SCAN": 85.7, "PBEsol": 87.4, "LDA": 90.9, "HSE06": 86.4}, "r²SCAN+rVV10": {"barrier_eV_per_cell": 4.29, "barrier_over_the_lowest_uniform_one": 0.37, "columns_at_the_top": {"under a fifth of the way": 10, "on their way": 1, "over four fifths of the way": 13}}, "top": {"r²SCAN+rVV10": {"a_A": 3.102, "c_A": 5.026, "c_over_a": 1.62, "mean_u": 0.5165, "least_and_most_buckling_of_a_column_A": [-0.74, 0.63], "volume_per_cation_site_A3": 20.94, "by_element": {"Al": {"coordination": 3.9, "bond_A": 1.882, "bader_charge_e": 2.5}, "B": {"coordination": 4.0, "bond_A": 1.667, "bader_charge_e": 2.19}, "N": {"coordination": 3.9, "bond_A": 1.875, "bader_charge_e": -2.5}}}, "gap_eV": {"r²SCAN+rVV10": 4.44, "HSE06": 5.16}}}, "changes": {"from": "AlN, stress-free", "the barrier to uniform reversal by the layered hexagonal structure, in meV per formula unit": {"r²SCAN+rVV10": 12.6, "r²SCAN": 12.7, "PBEsol": 12.8, "LDA": 12.7, "HSE06": 13.6, "methods_agree_on_the_sign": "yes"}, "the barrier on the lowest free path found, in meV per formula unit": {"r²SCAN+rVV10": -5.7, "r²SCAN": -5.7, "PBEsol": -5.1, "LDA": -5.1, "HSE06": -5.6, "methods_agree_on_the_sign": "yes"}, "the polarisation that reverses by the layered hexagonal structure, in μC/cm²": {"r²SCAN+rVV10": 1.0, "r²SCAN": 1.1, "PBEsol": 1.0, "LDA": 1.0, "methods_agree_on_the_sign": "yes"}}, "r²SCAN+rVV10_structure_at_the_top_by_the_layered_hexagonal_structure": {"cell_A": [[9.764, 0.0, 0.0], [0.0, 11.275, 0.0], [0.0, 0.0, 8.446]], "fractional_positions": {"Al": "0.0000 0.9990 0.9782; 0.1676 0.2495 0.9778; 0.9997 0.1667 0.2271; 0.1676 0.4154 0.2277; 0.0058 0.0015 0.4740; 0.1689 0.2433 0.4744; 0.0004 0.1661 0.7251; 0.1668 0.4150 0.7245; 0.0007 0.5004 0.9767; 0.1663 0.7511 0.9778; 0.0008 0.6679 0.2278; 0.1733 0.9201 0.2243; 0.0018 0.5004 0.4755; 0.1721 0.7549 0.4744; 0.0015 0.6676 0.7244; 0.1685 0.9179 0.7270; 0.3333 0.9998 0.9657; 0.4991 0.2495 0.9778; 0.3333 0.1596 0.2237; 0.4990 0.4154 0.2277; 0.4978 0.2433 0.4744; 0.3333 0.1643 0.7277; 0.4999 0.4150 0.7245; 0.3333 0.4995 0.9750; 0.5003 0.7511 0.9778; 0.3333 0.6664 0.2267; 0.4934 0.9201 0.2243; 0.3333 0.4992 0.4772; 0.4945 0.7549 0.4745; 0.3333 0.6672 0.7255; 0.4982 0.9179 0.7271; 0.6667 0.9990 0.9782; 0.8333 0.2503 0.9752; 0.6669 0.1667 0.2271; 0.8333 0.4174 0.2268; 0.6609 0.0015 0.4740; 0.8333 0.2509 0.4771; 0.6662 0.1661 0.7251; 0.8333 0.4178 0.7255; 0.6660 0.5004 0.9767; 0.8333 0.7504 0.9750; 0.6659 0.6679 0.2278; 0.8333 0.9162 0.2298; 0.6648 0.5004 0.4755; 0.8333 0.7501 0.4773; 0.6651 0.6676 0.7244; 0.8333 0.9175 0.7224", "B": "0.3334 0.0000 0.4864", "N": "0.0018 0.9988 0.2198; 0.1688 0.2480 0.2186; 0.9988 0.1673 0.4642; 0.1685 0.4132 0.4651; 0.0012 0.9995 0.7100; 0.1678 0.2483 0.7111; 0.0007 0.1659 0.9654; 0.1661 0.4155 0.9646; 0.0012 0.5004 0.2165; 0.1674 0.7526 0.2187; 0.0024 0.6694 0.4651; 0.1920 0.9295 0.4664; 0.0010 0.5004 0.7133; 0.1676 0.7517 0.7110; 0.0011 0.6669 0.9647; 0.1632 0.9154 0.9632; 0.3333 0.9998 0.1941; 0.4978 0.2480 0.2186; 0.3333 0.1409 0.4663; 0.4981 0.4132 0.4651; 0.3334 0.9998 0.7303; 0.4989 0.2483 0.7111; 0.3333 0.1695 0.9633; 0.5006 0.4155 0.9646; 0.3333 0.4998 0.2137; 0.4993 0.7526 0.2187; 0.3333 0.6652 0.4641; 0.4747 0.9295 0.4664; 0.3333 0.4999 0.7160; 0.4990 0.7517 0.7111; 0.3333 0.6674 0.9655; 0.5035 0.9154 0.9632; 0.6649 0.9988 0.2198; 0.8333 0.2505 0.2135; 0.6679 0.1673 0.4642; 0.8333 0.4178 0.4649; 0.6655 0.9995 0.7100; 0.8333 0.2503 0.7161; 0.6660 0.1659 0.9654; 0.8333 0.4177 0.9648; 0.6655 0.5004 0.2165; 0.8333 0.7499 0.2142; 0.6642 0.6694 0.4651; 0.8333 0.9170 0.4654; 0.6657 0.5004 0.7133; 0.8333 0.7500 0.7155; 0.6656 0.6669 0.9646; 0.8333 0.9178 0.9644"}}, "run_times": ["one route's r²SCAN+rVV10 relaxations and elastic bands in our DFT code, with starts and steps from PET-MAD (96 atoms): 606 s on 4 vCPUs (AMD EPYC).", "a search for paths with PET-MAD, and its r²SCAN+rVV10 saddles in our DFT code (96 atoms): 2,324 s on 8 vCPUs (AMD EPYC).", "a search for paths with PET-MAD, and its r²SCAN+rVV10 saddles in our DFT code (96 atoms): 3,567 s on 16 vCPUs (AMD EPYC).", "r²SCAN+rVV10 single points in our DFT code, with a search for lower electronic states and Bader charges (96 atoms): 317 s on 8 vCPUs (AMD EPYC).", "the phases, bands and saddle relaxed again in r²SCAN, in our DFT code, with steps from PET-MAD (96 atoms): 309 s on 4 vCPUs (AMD EPYC).", "r²SCAN single points in our DFT code, with a search for lower electronic states (96 atoms): 55 s on 8 vCPUs (AMD EPYC).", "the phases, bands and saddle relaxed again in PBEsol, in our DFT code, with steps from PET-MAD (96 atoms): 253 s on 4 vCPUs (AMD EPYC).", "PBEsol single points in our DFT code, with a search for lower electronic states (96 atoms): 43 s on 8 vCPUs (AMD EPYC).", "the phases, bands and saddle relaxed again in LDA, in our DFT code, with steps from PET-MAD (96 atoms): 245 s on 4 vCPUs (AMD EPYC).", "LDA single points in our DFT code, with a search for lower electronic states (96 atoms): 31 s on 8 vCPUs (AMD EPYC).", "HSE06 single points in our DFT code, with a search for lower electronic states (96 atoms): 29 s on one H200.", "r²SCAN+rVV10 single points in our DFT code, with a search for lower electronic states and Berry phases (96 atoms): 81 s on 8 vCPUs (AMD EPYC).", "r²SCAN single points in our DFT code, with a search for lower electronic states and Berry phases (96 atoms): 73 s on 8 vCPUs (AMD EPYC).", "PBEsol single points in our DFT code, with a search for lower electronic states and Berry phases (96 atoms): 52 s on 8 vCPUs (AMD EPYC).", "LDA single points in our DFT code, with a search for lower electronic states and Berry phases (96 atoms): 42 s on 8 vCPUs (AMD EPYC)."]}